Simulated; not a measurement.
{"material": "amorphous SiO₂/largely crystalline HfO₂ with an oxide layer of 50% Bi and 50% Sn, at 3.6×10¹⁴ cations/cm²", "family": "thinner and thicker dipole layers between amorphous silica and largely crystalline hafnia", "design": {"dopant": "Bi", "codopant": "Sn", "share": 50, "cations": 4}, "added_cations_1e14_per_cm2": {"Bi": 1.81, "Sn": 1.81}, "method": "Learned potentials made this structure. NEP89 quenched the two films, and PET-MAD relaxed them, and then, with every mass set to 25 u, melted the middle of the stack at 5000 K, held it at 3200 K for 4.5 ps, cooled it to 1400 K in 9 ps and then to 100 K, and relaxed it. r²SCAN at 500 eV (PAW, Γ point, dipole correction) then relaxed it for up to 12 steps, towards 0.12 eV/Å. Atoms tagged 0 stayed where the potentials put them, and those tagged 2 moved as one body. The undoped stacks' and crystalline oxides' values were calculated beforehand in the DFT code, with the same PAW files. A threshold shift is the vacuum step of a blank, which is the same stack with a layer of HfO₂, less this stack's. The blank's layer has as many cations as this one. What HSE06 adds to the blank is taken from a blank with eight. No cell was tested for whether bonds still join the silica to the hafnia.", "check_against_measurements": "At this dose the method failed its check. With La, Al and Y, mean shifts from the blank were 0.165 V off, where predicting no shift gives 0.166, though the three came out in the measured order. From the stack with no layer, which wasn't the check's zero, they were 0.05 V off. The measured values were interpolated or scaled from other doses, and the other elements and quantities are unchecked at this one. No measured shift was compared for Bi. No measured shift was compared for Sn.", "limits": "There is no silicon channel, gate metal or fixed charge, and the layer was put at the interface by hand. The potentials have no explicit long-range electrostatics. PET-MAD's energies favour large dipoles more than r²SCAN's do, so it probably exaggerates differences between layers. The slab's free faces can set its gap. The melt's height is fixed by an assumed volume for each oxide, which the added thickness mostly repeats.", "note": "This is one small glass. Its step scatters from glass to glass by 0.6 to 1.2 V, depending on the layer, so only the mean of many is a prediction. A state's shares are as the DFT code divides it among the atoms, and another division would give other shares.", "zero_of_the_shifts": "The blank only adds HfO₂ to HfO₂, which should shift nothing, yet its vacuum step lies 0.21 ± 0.05 V from that of the stack with no layer, for an unknown cause. So the zero of these shifts is unsure by about that much, and those from the blank were mostly more negative than the measured ones. This layer's mean shift is negative from the blank and positive from the stack with no layer, so the calculation doesn't show which way it moves a threshold.", "threshold_shift_of_all_cells_V": {"mean": -0.192, "standard_error": 0.061, "cells": 123, "mean_from_the_stack_with_no_layer": 0.01}, "r2SCAN": {"vacuum_step_hafnia_less_silica_eV": -1.774, "slab_gap_eV": 3.863, "highest_filled_state_shares": {"O": 0.86, "Si": 0.01, "Hf": 0.02, "Sn": 0.0, "Bi": 0.1}, "lowest_empty_state_shares": {"O": 0.53, "Si": 0.03, "Hf": 0.08, "Sn": 0.21, "Bi": 0.15}, "threshold_shift_V": 1.096, "largest_force_left_eV_per_angstrom": 0.11, "dopants": {"Bi": {"effective_coordination_number": 3.63, "oxygen_bond_angstrom": 2.177, "share_of_its_oxygens_on_Si": 0.25, "share_of_its_oxygens_on_Hf": 0.75}, "Sn": {"effective_coordination_number": 4.8, "oxygen_bond_angstrom": 2.0, "share_of_its_oxygens_on_Si": 0.7, "share_of_its_oxygens_on_Hf": 0.5}}, "Si_O_Si_bridges": 43, "oxygens_on_one_Si": 10, "O_O_bonds": 0}, "structure_from_the_learned_potentials": {"cell_angstrom": [10.5, 10.5, 28.0], "elements": "O Si O Si O O O O O O Si O Si O O O O Si O Si O O O Si O O Si O O O O Si Si Si O O Si O Si O O O O O O O Si Si Si O Si O Si Si O Si O O O O Si O Si Si O O O O O O Si O O Hf O O O O O O O Hf O O Hf O O Hf Hf Hf Hf O O O O O Hf O O O O O Hf O Hf Hf Hf O Hf O Hf Hf O O O Hf O Hf Hf O O O O Hf O O O O O O Hf O O Hf O O Hf O O Hf Hf O O O O O Sn O O O Sn O Bi O Bi", "tags": "10001100010110110101101110011001111100011100111000100111100001000000010011211212221112221112221121211221212112211211211221221222211222112112221111111111111", "positions_angstrom": [[4.62, 0.672, 14.573], [8.499, 0.38, 6.459], [6.005, 5.307, 8.051], [9.253, 5.872, 6.994], [7.376, 0.204, 13.959], [7.102, 3.65, 9.724], [2.183, 1.842, 8.24], [8.112, 10.235, 7.902], [0.698, 2.908, 6.319], [6.094, 9.128, 9.412], [9.8, 2.844, 7.166], [10.139, 8.08, 10.397], [1.01, 1.888, 9.359], [5.594, 0.103, 7.433], [3.164, 3.326, 12.222], [8.927, 2.424, 11.147], [1.512, 9.627, 7.908], [6.295, 8.204, 10.703], [10.091, 1.973, 8.503], [9.083, 6.914, 9.912], [4.44, 4.04, 9.903], [7.318, 10.379, 5.447], [6.932, 1.04, 9.745], [3.909, 4.516, 11.382], [5.044, 7.213, 10.72], [7.854, 5.862, 6.162], [1.434, 7.113, 6.145], [0.42, 1.6, 12.57], [2.768, 8.212, 9.888], [1.994, 0.681, 5.879], [9.397, 4.352, 7.533], [7.533, 9.339, 13.138], [1.402, 0.489, 11.962], [10.385, 2.893, 11.721], [9.186, 5.712, 14.901], [7.635, 7.375, 10.488], [5.011, 2.874, 6.244], [5.503, 6.865, 5.944], [4.252, 7.87, 5.952], [9.385, 5.593, 10.784], [0.974, 9.472, 12.268], [1.388, 0.637, 10.343], [9.069, 6.907, 8.257], [4.816, 9.271, 5.236], [6.318, 9.082, 12.078], [0.854, 3.12, 10.411], [6.317, 3.792, 12.827], [2.5, 8.381, 8.3], [2.096, 2.129, 6.635], [8.59, 2.023, 6.437], [3.485, 7.391, 11.117], [5.71, 4.23, 5.663], [5.738, 3.947, 8.927], [10.17, 8.586, 11.938], [5.228, 4.847, 12.27], [7.417, 2.32, 10.602], [10.189, 7.359, 13.007], [1.685, 7.072, 7.764], [0.053, 6.23, 6.026], [9.991, 10.393, 6.153], [1.025, 9.971, 6.378], [5.652, 3.089, 14.176], [6.66, 10.376, 8.614], [6.28, 5.552, 6.45], [3.852, 8.416, 7.418], [5.303, 1.534, 5.362], [3.381, 3.003, 6.21], [5.571, 2.79, 7.789], [1.128, 8.597, 5.55], [0.029, 4.058, 12.801], [5.718, 0.02, 5.81], [2.946, 6.941, 5.459], [6.112, 2.671, 17.068], [6.624, 1.236, 18.576], [6.423, 9.192, 20.944], [4.622, 8.638, 15.424], [1.116, 2.358, 17.92], [6.42, 3.945, 20.946], [8.103, 5.192, 19.163], [8.173, 3.619, 22.757], [8.173, 8.87, 22.757], [4.671, 5.059, 21.239], [7.621, 8.072, 14.145], [3.005, 0.182, 17.052], [9.929, 1.059, 18.523], [9.922, 9.193, 20.941], [1.179, 1.177, 22.704], [8.171, 10.308, 21.231], [2.705, 6.445, 18.583], [2.85, 1.351, 18.65], [6.578, 6.457, 18.495], [9.925, 1.218, 20.75], [4.673, 1.177, 22.703], [2.919, 3.946, 20.946], [4.745, 0.27, 19.031], [0.748, 7.473, 17.841], [4.673, 10.307, 21.232], [8.156, 2.643, 15.395], [1.17, 3.617, 22.764], [1.803, 9.054, 15.199], [3.387, 8.172, 12.521], [6.422, 6.469, 20.754], [2.921, 7.723, 22.336], [6.421, 2.45, 11.891], [2.921, 2.47, 22.331], [8.016, 3.897, 16.827], [9.922, 2.472, 22.332], [3.141, 8.271, 17.969], [4.547, 4.083, 17.081], [1.167, 8.87, 22.758], [1.172, 5.057, 21.239], [9.879, 6.155, 18.584], [7.664, 4.533, 13.063], [2.924, 1.223, 20.744], [8.18, 0.062, 19.123], [1.418, 9.302, 17.117], [4.668, 3.617, 22.76], [4.749, 9.383, 17.226], [3.402, 9.369, 14.088], [9.925, 3.942, 20.945], [8.165, 1.18, 22.701], [10.217, 10.375, 17.007], [1.178, 6.429, 22.708], [1.171, 10.309, 21.231], [9.899, 4.633, 17.261], [2.926, 6.473, 20.752], [2.92, 9.197, 20.949], [9.921, 6.469, 20.754], [8.174, 6.429, 22.71], [8.381, 7.089, 17.502], [6.559, 1.406, 15.221], [6.42, 1.219, 20.745], [4.673, 8.866, 22.757], [6.423, 7.721, 22.336], [1.216, 0.004, 19.122], [4.621, 5.553, 18.84], [9.922, 7.725, 22.333], [1.168, 5.286, 19.203], [2.783, 0.623, 12.858], [6.42, 2.472, 22.329], [8.174, 5.059, 21.237], [4.672, 6.426, 22.714], [2.708, 5.171, 16.992], [3.954, 2.952, 18.515], [3.35, 3.137, 15.564], [5.886, 8.212, 18.279], [9.296, 5.565, 12.841], [2.972, 5.837, 11.241], [8.389, 2.437, 18.227], [8.88, 9.512, 12.24], [3.735, 2.272, 13.788], [6.406, 0.157, 16.861], [1.179, 3.751, 16.276], [6.344, 5.187, 16.888], [9.222, 7.702, 15.44]]}, "structure_after_r2SCAN": {"cell_angstrom": [10.5, 10.5, 28.0], "elements": "O Si O Si O O O O O O Si O Si O O O O Si O Si O O O Si O O Si O O O O Si Si Si O O Si O Si O O O O O O O Si Si Si O Si O Si Si O Si O O O O Si O Si Si O O O O O O Si O O Hf O O O O O O O Hf O O Hf O O Hf Hf Hf Hf O O O O O Hf O O O O O Hf O Hf Hf Hf O Hf O Hf Hf O O O Hf O Hf Hf O O O O Hf O O O O O O Hf O O Hf O O Hf O O Hf Hf O O O O O Sn O O O Sn O Bi O Bi", "tags": "10001100010110110101101110011001111100011100111000100111100001000000010011211212221112221112221121211221212112211211211221221222211222112112221111111111111", "positions_angstrom": [[4.796, 0.672, 14.224], [8.499, 0.38, 6.459], [6.005, 5.307, 8.051], [9.253, 5.872, 6.994], [7.474, 0.134, 13.758], [7.071, 3.631, 9.764], [2.183, 1.842, 8.24], [8.112, 10.235, 7.902], [0.698, 2.908, 6.319], [6.197, 9.048, 9.346], [9.8, 2.844, 7.166], [10.199, 7.953, 10.339], [0.997, 1.837, 9.345], [5.594, 0.103, 7.433], [3.067, 3.264, 12.073], [8.858, 2.328, 11.181], [1.512, 9.627, 7.908], [6.316, 8.081, 10.612], [10.091, 1.973, 8.503], [9.11, 6.818, 9.886], [4.394, 4.001, 9.827], [7.318, 10.379, 5.447], [6.855, 1.012, 9.787], [3.789, 4.481, 11.259], [5.041, 7.113, 10.549], [7.854, 5.862, 6.162], [1.434, 7.113, 6.145], [0.375, 1.429, 12.545], [2.775, 8.247, 9.876], [1.994, 0.681, 5.879], [9.397, 4.352, 7.533], [7.558, 9.222, 13.022], [1.382, 0.366, 11.887], [10.337, 2.738, 11.734], [9.095, 5.588, 14.791], [7.658, 7.226, 10.496], [5.011, 2.874, 6.244], [5.503, 6.865, 5.944], [4.252, 7.87, 5.952], [9.456, 5.473, 10.704], [1.015, 9.34, 12.199], [1.335, 0.544, 10.278], [9.069, 6.907, 8.257], [4.816, 9.271, 5.236], [6.318, 8.947, 11.996], [0.82, 3.017, 10.451], [6.202, 3.91, 12.762], [2.5, 8.381, 8.3], [2.096, 2.129, 6.635], [8.59, 2.023, 6.437], [3.5, 7.314, 11.0], [5.71, 4.23, 5.663], [5.738, 3.947, 8.927], [10.226, 8.444, 11.871], [5.04, 4.873, 12.204], [7.349, 2.292, 10.636], [10.241, 7.2, 12.928], [1.685, 7.072, 7.764], [0.053, 6.23, 6.026], [9.991, 10.393, 6.153], [1.025, 9.971, 6.378], [5.578, 3.251, 14.146], [6.66, 10.376, 8.614], [6.28, 5.552, 6.45], [3.852, 8.416, 7.418], [5.303, 1.534, 5.362], [3.381, 3.003, 6.21], [5.571, 2.79, 7.789], [1.128, 8.597, 5.55], [-0.045, 3.899, 12.827], [5.718, 0.02, 5.81], [2.946, 6.941, 5.459], [6.3, 2.723, 16.716], [6.788, 1.31, 18.213], [6.559, 9.212, 20.574], [4.799, 8.63, 15.164], [1.258, 2.35, 17.527], [6.557, 3.966, 20.576], [8.23, 5.188, 18.808], [8.31, 3.64, 22.386], [8.309, 8.891, 22.387], [4.807, 5.08, 20.869], [7.641, 7.991, 14.07], [3.155, 0.169, 16.692], [10.057, 1.068, 18.132], [10.058, 9.214, 20.571], [1.316, 1.197, 22.334], [8.308, 10.329, 20.861], [2.85, 6.42, 18.203], [2.999, 1.37, 18.267], [6.693, 6.432, 18.148], [10.061, 1.239, 20.38], [4.81, 1.197, 22.333], [3.056, 3.967, 20.576], [4.884, 0.284, 18.688], [0.89, 7.442, 17.5], [4.81, 10.328, 20.862], [8.22, 2.727, 14.894], [1.306, 3.638, 22.394], [1.936, 8.961, 14.944], [3.461, 8.025, 12.429], [6.558, 6.49, 20.384], [3.058, 7.744, 21.966], [6.349, 2.487, 11.931], [3.058, 2.491, 21.961], [8.17, 4.01, 16.308], [10.059, 2.493, 21.962], [3.287, 8.27, 17.676], [4.697, 4.073, 16.661], [1.304, 8.891, 22.388], [1.308, 5.078, 20.869], [10.029, 6.122, 18.263], [7.488, 4.772, 12.819], [3.061, 1.244, 20.374], [8.314, 0.108, 18.765], [1.555, 9.286, 16.836], [4.804, 3.638, 22.39], [4.908, 9.382, 16.963], [3.534, 9.321, 13.878], [10.062, 3.963, 20.575], [8.301, 1.201, 22.331], [10.33, 10.316, 16.67], [1.314, 6.45, 22.338], [1.307, 10.33, 20.861], [10.052, 4.605, 16.971], [3.063, 6.494, 20.382], [3.057, 9.218, 20.579], [10.058, 6.489, 20.384], [8.31, 6.449, 22.34], [8.511, 7.094, 17.216], [6.66, 1.432, 14.912], [6.557, 1.24, 20.375], [4.81, 8.887, 22.387], [6.559, 7.741, 21.966], [1.368, 0.017, 18.753], [4.752, 5.532, 18.467], [10.059, 7.746, 21.963], [1.324, 5.264, 18.842], [2.8, 0.553, 12.699], [6.556, 2.492, 21.959], [8.31, 5.079, 20.866], [4.809, 6.447, 22.344], [2.856, 5.178, 16.58], [4.144, 2.945, 18.124], [3.336, 2.957, 15.356], [6.057, 8.211, 17.983], [9.287, 5.45, 12.729], [2.873, 5.802, 11.062], [8.577, 2.424, 17.71], [8.914, 9.335, 12.132], [3.767, 2.205, 13.566], [6.526, 0.2, 16.543], [1.285, 3.758, 15.901], [6.456, 5.232, 16.492], [9.31, 7.65, 15.255]]}, "run_times": ["melt and quench of 2 cells with the learned potential PET-MAD, 64 runs (155 atoms): 1,879 to 5,284 s each on 4 vCPUs (AMD EPYC, Intel Xeon).", "r²SCAN relaxation, 128 runs (155 atoms): 81 to 1,087 s each on 16 vCPUs (AMD EPYC, Intel Xeon).", "HSE06 single point, 4 runs (155 atoms): 502 to 830 s each on 16 vCPUs (AMD EPYC, Intel Xeon)."]}